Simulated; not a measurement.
{"material": "amorphous Nb₀.₈Si₀.₂O₁.₇₅N₀.₄₄ on 4H-SiC", "family": "amorphous insulators on GaN and silicon carbide", "design": {"channel": "4H-SiC", "host": "Nb", "guest": "Si", "share": 0.2, "nitrogen": 0.2}, "what": "one periodic stack of amorphous Nb₀.₈Si₀.₂O₁.₇₅N₀.₄₄ and 4H-SiC(0001), with two interfaces", "formula": "Nb24C120H24N16O60Si126", "method": "Quenched from the melt with the learned potential PET-MAD, and partly relaxed in r²SCAN with the channel's inner planes held. The barriers use this stack's line-up, HSE06 edges for the channel, and dielectric-dependent PBE0 edges for the vibrating glass. The channel is two mirrored halves, whose backs are capped with hydrogen and face each other across a gap.", "check_against_measurements": {"summary": "Barriers for holes were compared with 18 photoemission values from three groups, mostly of simple oxides on GaN. A change of insulator within one group's values was 0.63 eV off, against 1.03 eV for predicting no change, but among the metal oxides alone it was hardly better than predicting no change. Barriers for electrons failed the same check (1.6 eV off, no better than no change), and oxynitrides, the interface's own dipole and the other properties are unchecked.", "properties": {"barrier for holes": {"bar": "missed, with an error in a change of 0.63 eV, where 0.5 was allowed and predicting no change gives 1.03", "least_change_taken_as_resolved": "0.65 eV"}}, "failed": {"barrier for electrons": "an error in a change of 1.63 eV, against a bar of 0.50 and 1.60 for predicting no change"}}, "known_limit": "Against 12 measured cases on GaN and SiC, ten of this method's conduction edges were within about 0.8 eV, as often high as low. MgO's was about 3 eV too low, and that of an oxide of Al and Ti 1.5 eV too high. So a change in the barrier for electrons between insulators was no better than predicting none.", "caveats": ["By our own rule, a cell is partly crystallised if its cations' strongest Bragg peak is over half a perfect crystal's. Glassy ones have 0.15 to 0.4 of it, and some lie between.", "The hybrid's gaps of these glasses can miss those of real films by about 2 eV either way. Silica's is 9.9 eV against a measured 8.9 (Afanas'ev and Stesmans, 2000), and MgO's barriers on GaN are 2.3 eV for holes and 0.1 for electrons, against a measured 1.2 and 2.8 (Supardan and colleagues, 2019)."], "quench_ps": 13.8, "partly_crystallised": false, "strongest_bragg_peak_of_the_cations": 0.29, "barriers_ev": {"electrons": -0.388, "holes": 1.273}, "r2scan_gap_at_one_k_point_ev": 1.616, "largest_force_left_ev_angstrom": 0.083, "structure_from_learned_potential": {"lattice_angstrom": [[9.228, 5.328, 0.0], [-9.228, 5.328, 0.0], [0.0, 0.0, 46.011]], "sites_fractional": [["Si", 0.0001, 0.4978, 0.5966], ["Si", 0.164, 0.829, 0.5933], ["Si", 0.9961, 0.0004, 0.5943], ["Si", 0.1665, 0.3348, 0.5937], ["Si", 0.3296, 0.6669, 0.5956], ["Si", 0.3293, 0.1632, 0.5939], ["Si", 0.5027, 0.5028, 0.5957], ["Si", 0.6601, 0.8327, 0.5957], ["Si", 0.4947, 0.9992, 0.5951], ["Si", 0.6635, 0.3323, 0.5985], ["Si", 0.8366, 0.674, 0.5963], ["Si", 0.836, 0.1698, 0.5968], ["C", 0.1634, 0.6626, 0.5811], ["C", 0.3305, 0.9979, 0.5806], ["C", 0.1641, 0.1666, 0.5814], ["C", 0.3351, 0.5023, 0.5823], ["C", 0.4957, 0.8334, 0.5815], ["C", 0.4986, 0.3332, 0.5828], ["C", 0.6685, 0.6694, 0.5821], ["C", 0.8289, 0.0005, 0.5824], ["C", 0.6662, 0.1671, 0.5838], ["C", 0.8322, 0.5016, 0.5845], ["C", 0.9998, 0.8351, 0.5811], ["C", 0.9987, 0.3334, 0.5812], ["Si", 0.1661, 0.6655, 0.5406], ["Si", 0.3331, 0.9994, 0.5402], ["Si", 0.1661, 0.1665, 0.5405], ["Si", 0.334, 0.5009, 0.541], ["Si", 0.4992, 0.8333, 0.5408], ["Si", 0.5003, 0.3335, 0.5413], ["Si", 0.6673, 0.6672, 0.541], ["Si", 0.8321, 0.0003, 0.5411], ["Si", 0.6668, 0.167, 0.5417], ["Si", 0.8329, 0.5002, 0.542], ["Si", 0.9996, 0.8333, 0.5404], ["Si", 0.9993, 0.3334, 0.5407], ["C", 0.1667, 0.5, 0.5273], ["C", 0.3333, 0.8333, 0.5273], ["C", 0.1667, 1.0, 0.5273], ["C", 0.3333, 0.3333, 0.5273], ["C", 0.5, 0.6667, 0.5273], ["C", 0.5, 0.1667, 0.5273], ["C", 0.6667, 0.5, 0.5273], ["C", 0.8333, 0.8333, 0.5273], ["C", 0.6667, 1.0, 0.5273], ["C", 0.8333, 0.3333, 0.5273], ["C", 0.0, 0.6667, 0.5273], ["C", 0.0, 0.1667, 0.5273], ["Si", 0.1667, 0.5, 0.4862], ["Si", 0.3333, 0.8333, 0.4862], ["Si", 0.1667, 1.0, 0.4862], ["Si", 0.3333, 0.3333, 0.4862], ["Si", 0.5, 0.6667, 0.4862], ["Si", 0.5, 0.1667, 0.4862], ["Si", 0.6667, 0.5, 0.4862], ["Si", 0.8333, 0.8333, 0.4862], ["Si", 0.6667, 1.0, 0.4862], ["Si", 0.8333, 0.3333, 0.4862], ["Si", 0.0, 0.6667, 0.4862], ["Si", 0.0, 0.1667, 0.4862], ["C", 0.1667, 0.6667, 0.4724], ["C", 0.3333, 0.0, 0.4724], ["C", 0.1667, 0.1667, 0.4724], ["C", 0.3333, 0.5, 0.4724], ["C", 0.5, 0.8333, 0.4724], ["C", 0.5, 0.3333, 0.4724], ["C", 0.6667, 0.6667, 0.4724], ["C", 0.8333, 0.0, 0.4724], ["C", 0.6667, 0.1667, 0.4724], ["C", 0.8333, 0.5, 0.4724], ["C", 0.0, 0.8333, 0.4724], ["C", 0.0, 0.3333, 0.4724], ["Si", 0.1667, 0.6667, 0.4314], ["Si", 0.3333, 0.0, 0.4314], ["Si", 0.1667, 0.1667, 0.4314], ["Si", 0.3333, 0.5, 0.4314], ["Si", 0.5, 0.8333, 0.4314], ["Si", 0.5, 0.3333, 0.4314], ["Si", 0.6667, 0.6667, 0.4314], ["Si", 0.8333, 0.0, 0.4314], ["Si", 0.6667, 0.1667, 0.4314], ["Si", 0.8333, 0.5, 0.4314], ["Si", 0.0, 0.8333, 0.4314], ["Si", 0.0, 0.3333, 0.4314], ["C", 1.0, 0.5, 0.4179], ["C", 0.1667, 0.8333, 0.4179], ["C", 0.0, 0.0, 0.4179], ["C", 0.1667, 0.3333, 0.4179], ["C", 0.3333, 0.6667, 0.4179], ["C", 0.3333, 0.1667, 0.4179], ["C", 0.5, 0.5, 0.4179], ["C", 0.6667, 0.8333, 0.4179], ["C", 0.5, 1.0, 0.4179], ["C", 0.6667, 0.3333, 0.4179], ["C", 0.8333, 0.6667, 0.4179], ["C", 0.8333, 0.1667, 0.4179], ["Si", 1.0, 0.5, 0.3767], ["Si", 0.1667, 0.8333, 0.3767], ["Si", 0.0, 0.0, 0.3767], ["Si", 0.1667, 0.3333, 0.3767], ["Si", 0.3333, 0.6667, 0.3767], ["Si", 0.3333, 0.1667, 0.3767], ["Si", 0.5, 0.5, 0.3767], ["Si", 0.6667, 0.8333, 0.3767], ["Si", 0.5, 1.0, 0.3767], ["Si", 0.6667, 0.3333, 0.3767], ["Si", 0.8333, 0.6667, 0.3767], ["Si", 0.8333, 0.1667, 0.3767], ["C", 0.1667, 0.6667, 0.363], ["C", 0.3333, 0.0, 0.363], ["C", 0.1667, 0.1667, 0.363], ["C", 0.3333, 0.5, 0.363], ["C", 0.5, 0.8333, 0.363], ["C", 0.5, 0.3333, 0.363], ["C", 0.6667, 0.6667, 0.363], ["C", 0.8333, 0.0, 0.363], ["C", 0.6667, 0.1667, 0.363], ["C", 0.8333, 0.5, 0.363], ["C", 0.0, 0.8333, 0.363], ["C", 0.0, 0.3333, 0.363], ["H", 0.1667, 0.6667, 0.3397], ["H", 0.3333, 0.0, 0.3397], ["H", 0.1667, 0.1667, 0.3397], ["H", 0.3333, 0.5, 0.3397], ["H", 0.5, 0.8333, 0.3397], ["H", 0.5, 0.3333, 0.3397], ["H", 0.6667, 0.6667, 0.3397], ["H", 0.8333, 0.0, 0.3397], ["H", 0.6667, 0.1667, 0.3397], ["H", 0.8333, 0.5, 0.3397], ["H", 0.0, 0.8333, 0.3397], ["H", 0.0, 0.3333, 0.3397], ["Si", 0.0005, 0.5065, 0.9998], ["Si", 0.165, 0.8393, 0.9992], ["Si", 1.0, 0.0057, 0.9997], ["Si", 0.1661, 0.3395, 0.9995], ["Si", 0.334, 0.6737, 0.0014], ["Si", 0.3358, 0.1732, 0.0001], ["Si", 0.4975, 0.505, 0.0003], ["Si", 0.6669, 0.8391, 0.0012], ["Si", 0.5043, 0.0085, 0.9986], ["Si", 0.6673, 0.3361, 0.9997], ["Si", 0.8329, 0.6714, 0.9993], ["Si", 0.835, 0.1729, 0.9983], ["C", 0.1657, 0.6728, 0.014], ["C", 0.3346, 0.0044, 0.0129], ["C", 0.1674, 0.1723, 0.0133], ["C", 0.3316, 0.5041, 0.0142], ["C", 0.5011, 0.8402, 0.0138], ["C", 0.5015, 0.3387, 0.0133], ["C", 0.6666, 0.6706, 0.0134], ["C", 0.8348, 0.0063, 0.0132], ["C", 0.6693, 0.1712, 0.0136], ["C", 0.833, 0.5046, 0.013], ["C", 0.9987, 0.8379, 0.0134], ["C", 0.9998, 0.3383, 0.013], ["Si", 0.1663, 0.6678, 0.0547], ["Si", 0.3336, 0.0005, 0.0543], ["Si", 0.1667, 0.1677, 0.0545], ["Si", 0.3326, 0.5003, 0.0549], ["Si", 0.5002, 0.8349, 0.0548], ["Si", 0.5002, 0.334, 0.0545], ["Si", 0.6667, 0.6671, 0.0546], ["Si", 0.8338, 0.0015, 0.0545], ["Si", 0.6673, 0.1673, 0.0544], ["Si", 0.8333, 0.5007, 0.0544], ["Si", 0.9998, 0.834, 0.0545], ["Si", 0.9998, 0.334, 0.0543], ["C", 0.1667, 0.5, 0.0683], ["C", 0.3333, 0.8333, 0.0683], ["C", 0.1667, 1.0, 0.0683], ["C", 0.3333, 0.3333, 0.0683], ["C", 0.5, 0.6667, 0.0683], ["C", 0.5, 0.1667, 0.0683], ["C", 0.6667, 0.5, 0.0683], ["C", 0.8333, 0.8333, 0.0683], ["C", 0.6667, 1.0, 0.0683], ["C", 0.8333, 0.3333, 0.0683], ["C", 0.0, 0.6667, 0.0683], ["C", 0.0, 0.1667, 0.0683], ["Si", 0.1667, 0.5, 0.1094], ["Si", 0.3333, 0.8333, 0.1094], ["Si", 0.1667, 1.0, 0.1094], ["Si", 0.3333, 0.3333, 0.1094], ["Si", 0.5, 0.6667, 0.1094], ["Si", 0.5, 0.1667, 0.1094], ["Si", 0.6667, 0.5, 0.1094], ["Si", 0.8333, 0.8333, 0.1094], ["Si", 0.6667, 1.0, 0.1094], ["Si", 0.8333, 0.3333, 0.1094], ["Si", 0.0, 0.6667, 0.1094], ["Si", 0.0, 0.1667, 0.1094], ["C", 0.1667, 0.6667, 0.1232], ["C", 0.3333, 0.0, 0.1232], ["C", 0.1667, 0.1667, 0.1232], ["C", 0.3333, 0.5, 0.1232], ["C", 0.5, 0.8333, 0.1232], ["C", 0.5, 0.3333, 0.1232], ["C", 0.6667, 0.6667, 0.1232], ["C", 0.8333, 0.0, 0.1232], ["C", 0.6667, 0.1667, 0.1232], ["C", 0.8333, 0.5, 0.1232], ["C", 0.0, 0.8333, 0.1232], ["C", 0.0, 0.3333, 0.1232], ["Si", 0.1667, 0.6667, 0.1642], ["Si", 0.3333, 0.0, 0.1642], ["Si", 0.1667, 0.1667, 0.1642], ["Si", 0.3333, 0.5, 0.1642], ["Si", 0.5, 0.8333, 0.1642], ["Si", 0.5, 0.3333, 0.1642], ["Si", 0.6667, 0.6667, 0.1642], ["Si", 0.8333, 0.0, 0.1642], ["Si", 0.6667, 0.1667, 0.1642], ["Si", 0.8333, 0.5, 0.1642], ["Si", 0.0, 0.8333, 0.1642], ["Si", 0.0, 0.3333, 0.1642], ["C", 1.0, 0.5, 0.1777], ["C", 0.1667, 0.8333, 0.1777], ["C", 0.0, 0.0, 0.1777], ["C", 0.1667, 0.3333, 0.1777], ["C", 0.3333, 0.6667, 0.1777], ["C", 0.3333, 0.1667, 0.1777], ["C", 0.5, 0.5, 0.1777], ["C", 0.6667, 0.8333, 0.1777], ["C", 0.5, 1.0, 0.1777], ["C", 0.6667, 0.3333, 0.1777], ["C", 0.8333, 0.6667, 0.1777], ["C", 0.8333, 0.1667, 0.1777], ["Si", 1.0, 0.5, 0.2189], ["Si", 0.1667, 0.8333, 0.2189], ["Si", 0.0, 0.0, 0.2189], ["Si", 0.1667, 0.3333, 0.2189], ["Si", 0.3333, 0.6667, 0.2189], ["Si", 0.3333, 0.1667, 0.2189], ["Si", 0.5, 0.5, 0.2189], ["Si", 0.6667, 0.8333, 0.2189], ["Si", 0.5, 1.0, 0.2189], ["Si", 0.6667, 0.3333, 0.2189], ["Si", 0.8333, 0.6667, 0.2189], ["Si", 0.8333, 0.1667, 0.2189], ["C", 0.1667, 0.6667, 0.2326], ["C", 0.3333, 0.0, 0.2326], ["C", 0.1667, 0.1667, 0.2326], ["C", 0.3333, 0.5, 0.2326], ["C", 0.5, 0.8333, 0.2326], ["C", 0.5, 0.3333, 0.2326], ["C", 0.6667, 0.6667, 0.2326], ["C", 0.8333, 0.0, 0.2326], ["C", 0.6667, 0.1667, 0.2326], ["C", 0.8333, 0.5, 0.2326], ["C", 0.0, 0.8333, 0.2326], ["C", 0.0, 0.3333, 0.2326], ["H", 0.1667, 0.6667, 0.2559], ["H", 0.3333, 0.0, 0.2559], ["H", 0.1667, 0.1667, 0.2559], ["H", 0.3333, 0.5, 0.2559], ["H", 0.5, 0.8333, 0.2559], ["H", 0.5, 0.3333, 0.2559], ["H", 0.6667, 0.6667, 0.2559], ["H", 0.8333, 0.0, 0.2559], ["H", 0.6667, 0.1667, 0.2559], ["H", 0.8333, 0.5, 0.2559], ["H", 0.0, 0.8333, 0.2559], ["H", 0.0, 0.3333, 0.2559], ["N", 0.7969, 0.8361, 0.9107], ["Nb", 0.029, 0.3211, 0.6571], ["N", 0.2714, 0.0971, 0.8061], ["N", 0.1549, 0.8418, 0.961], ["O", 0.522, 0.5194, 0.6311], ["N", 0.9618, 0.5677, 0.8404], ["O", 0.4326, 0.6295, 0.8177], ["Nb", 0.6347, 0.6616, 0.6609], ["N", 0.6284, 0.8174, 0.6326], ["N", 0.165, 0.5105, 0.9198], ["N", 0.6519, 0.3242, 0.6358], ["O", 0.3918, 0.7222, 0.8639], ["O", 0.6166, 0.9882, 0.6836], ["O", 0.3753, 0.2408, 0.8611], ["Nb", 0.128, 0.6446, 0.6628], ["O", 0.9961, 0.0316, 0.7198], ["O", 0.1713, 0.0198, 0.9055], ["Si", 0.0774, 0.2663, 0.8639], ["Nb", 0.9608, 0.4147, 0.8203], ["O", 0.8663, 0.1906, 0.6325], ["O", 0.164, 0.3464, 0.9633], ["N", 0.6002, 0.9947, 0.9068], ["Nb", 0.4883, 0.376, 0.8889], ["O", 0.9817, 0.9922, 0.6297], ["O", 0.3325, 0.386, 0.7827], ["Nb", 0.1622, 0.5001, 0.7532], ["O", 0.5217, 0.0288, 0.9633], ["O", 0.9663, 0.6896, 0.8954], ["O", 0.1059, 0.306, 0.7379], ["O", 0.479, 0.506, 0.9653], ["O", 0.1565, 0.8141, 0.6288], ["O", 0.4854, 0.6781, 0.9164], ["O", 0.6327, 0.5075, 0.6831], ["O", 0.6734, 0.7549, 0.7668], ["O", 0.1908, 0.8673, 0.7282], ["Nb", 0.4951, 0.5896, 0.7837], ["O", 0.1001, 0.9336, 0.6703], ["O", 0.5348, 0.0741, 0.7374], ["O", 0.6634, 0.5207, 0.9113], ["N", 0.0226, 0.2324, 0.8992], ["Nb", 0.1844, 0.6751, 0.9422], ["O", 0.1326, 0.4975, 0.6832], ["O", 0.5178, 0.2199, 0.9107], ["O", 0.9466, 0.2653, 0.8446], ["Nb", 0.8622, 0.901, 0.7505], ["Nb", 0.6026, 0.3215, 0.6735], ["O", 0.4956, 0.5337, 0.8644], ["Si", 0.0339, 0.7194, 0.7243], ["Nb", 0.7349, 0.4994, 0.8277], ["O", 0.0018, 0.6663, 0.69], ["Nb", 0.6438, 0.8553, 0.9257], ["O", 0.7847, 0.3722, 0.8035], ["O", 0.3821, 0.0001, 0.8588], ["N", 0.0164, 0.4933, 0.6341], ["O", 0.0096, 0.0122, 0.9636], ["Nb", 0.3554, 0.053, 0.725], ["N", 0.3298, 0.6785, 0.9642], ["O", 0.3226, 0.6764, 0.6316], ["Nb", 0.3392, 0.4981, 0.9364], ["O", 0.4994, 0.6879, 0.6813], ["O", 0.915, 0.7561, 0.7383], ["O", 0.0084, 0.5184, 0.9641], ["O", 0.6647, 0.3244, 0.9644], ["O", 0.6125, 0.5154, 0.7982], ["O", 0.8125, 0.6851, 0.8473], ["O", 0.2144, 0.4328, 0.8547], ["N", 0.3095, 0.1705, 0.7451], ["O", 0.3153, 0.1359, 0.6288], ["O", 0.2762, 0.816, 0.9102], ["O", 0.0592, 0.595, 0.7397], ["Nb", 0.1721, 0.0175, 0.9436], ["O", 0.8424, 0.1807, 0.9624], ["O", 0.8185, 0.3115, 0.9165], ["O", 0.3315, 0.1706, 0.9642], ["O", 0.8506, 0.7084, 0.6328], ["O", 0.9937, 0.0187, 0.7776], ["Si", 0.0455, 0.1944, 0.71], ["N", 0.3084, 0.8317, 0.6749], ["Nb", 0.2141, 0.1811, 0.7786], ["Si", 0.9455, 0.8656, 0.6532], ["O", 0.1639, 0.3367, 0.6292], ["O", 0.4697, 0.9853, 0.631], ["O", 0.7639, 0.0141, 0.7398], ["O", 0.0956, 0.8604, 0.8493], ["O", 0.6681, 0.8477, 0.9658], ["Nb", 0.4825, 0.8301, 0.6577], ["N", 0.1054, 0.4692, 0.7903], ["O", 0.646, 0.3826, 0.8567], ["O", 0.1404, 0.2496, 0.6806], ["O", 0.8328, 0.6754, 0.9635], ["N", 0.3369, 0.3611, 0.9118], ["Nb", 0.4218, 0.8918, 0.8835], ["O", 0.9066, 0.2062, 0.6961], ["N", 0.4098, 0.1434, 0.6858], ["O", 0.8155, 0.8209, 0.6762], ["Nb", 0.2315, 0.063, 0.8463], ["Si", 0.9673, 0.7084, 0.8599], ["Nb", 0.701, 0.1073, 0.7141], ["O", 0.3662, 0.6138, 0.7546], ["Nb", 0.9951, 0.3195, 0.93], ["O", 0.1023, 0.1409, 0.8495], ["Si", 0.3788, 0.5722, 0.852], ["Nb", 0.6367, 0.1875, 0.9337], ["O", 0.7221, 0.2909, 0.6995], ["Nb", 0.8239, 0.6845, 0.922], ["Nb", 0.2923, 0.9924, 0.6572]]}, "structure_after_r2scan": {"lattice_angstrom": [[9.228, 5.328, 0.0], [-9.228, 5.328, 0.0], [0.0, 0.0, 46.011]], "sites_fractional": [["Si", 0.0008, 0.4948, 0.5969], ["Si", 0.1645, 0.8258, 0.5935], ["Si", 0.9965, 0.9968, 0.5947], ["Si", 0.1677, 0.3317, 0.5937], ["Si", 0.33, 0.6638, 0.5954], ["Si", 0.3294, 0.16, 0.5944], ["Si", 0.5032, 0.4996, 0.5955], ["Si", 0.6611, 0.8295, 0.5956], ["Si", 0.4956, 0.996, 0.5952], ["Si", 0.6631, 0.3284, 0.5991], ["Si", 0.8365, 0.6703, 0.5961], ["Si", 0.8376, 0.1672, 0.597], ["C", 0.164, 0.6602, 0.5811], ["C", 0.3312, 0.9955, 0.5808], ["C", 0.1642, 0.1633, 0.5816], ["C", 0.3356, 0.4997, 0.5823], ["C", 0.4964, 0.8306, 0.5815], ["C", 0.4986, 0.3299, 0.5829], ["C", 0.6689, 0.6664, 0.5819], ["C", 0.8302, 0.998, 0.5826], ["C", 0.6672, 0.1645, 0.584], ["C", 0.8321, 0.4983, 0.5848], ["C", 0.0004, 0.8325, 0.5813], ["C", 0.9999, 0.331, 0.5814], ["Si", 0.1661, 0.665, 0.5406], ["Si", 0.3331, 0.999, 0.5404], ["Si", 0.166, 0.1658, 0.5406], ["Si", 0.334, 0.5004, 0.5409], ["Si", 0.4991, 0.8328, 0.5408], ["Si", 0.5002, 0.3327, 0.5414], ["Si", 0.6674, 0.6668, 0.541], ["Si", 0.8323, 0.9998, 0.5412], ["Si", 0.667, 0.1664, 0.5418], ["Si", 0.8328, 0.4995, 0.542], ["Si", 0.9997, 0.833, 0.5405], ["Si", 0.9996, 0.333, 0.5408], ["C", 0.1667, 0.5, 0.5273], ["C", 0.3333, 0.8333, 0.5273], ["C", 0.1667, 1.0, 0.5273], ["C", 0.3333, 0.3333, 0.5273], ["C", 0.5, 0.6667, 0.5273], ["C", 0.5, 0.1667, 0.5273], ["C", 0.6667, 0.5, 0.5273], ["C", 0.8333, 0.8333, 0.5273], ["C", 0.6667, 1.0, 0.5273], ["C", 0.8333, 0.3333, 0.5273], ["C", 0.0, 0.6667, 0.5273], ["C", 0.0, 0.1667, 0.5273], ["Si", 0.1667, 0.5, 0.4862], ["Si", 0.3333, 0.8333, 0.4862], ["Si", 0.1667, 1.0, 0.4862], ["Si", 0.3333, 0.3333, 0.4862], ["Si", 0.5, 0.6667, 0.4862], ["Si", 0.5, 0.1667, 0.4862], ["Si", 0.6667, 0.5, 0.4862], ["Si", 0.8333, 0.8333, 0.4862], ["Si", 0.6667, 1.0, 0.4862], ["Si", 0.8333, 0.3333, 0.4862], ["Si", 0.0, 0.6667, 0.4862], ["Si", 0.0, 0.1667, 0.4862], ["C", 0.1667, 0.6667, 0.4724], ["C", 0.3333, 0.0, 0.4724], ["C", 0.1667, 0.1667, 0.4724], ["C", 0.3333, 0.5, 0.4724], ["C", 0.5, 0.8333, 0.4724], ["C", 0.5, 0.3333, 0.4724], ["C", 0.6667, 0.6667, 0.4724], ["C", 0.8333, 0.0, 0.4724], ["C", 0.6667, 0.1667, 0.4724], ["C", 0.8333, 0.5, 0.4724], ["C", 0.0, 0.8333, 0.4724], ["C", 0.0, 0.3333, 0.4724], ["Si", 0.1667, 0.6667, 0.4314], ["Si", 0.3333, 0.0, 0.4314], ["Si", 0.1667, 0.1667, 0.4314], ["Si", 0.3333, 0.5, 0.4314], ["Si", 0.5, 0.8333, 0.4314], ["Si", 0.5, 0.3333, 0.4314], ["Si", 0.6667, 0.6667, 0.4314], ["Si", 0.8333, 0.0, 0.4314], ["Si", 0.6667, 0.1667, 0.4314], ["Si", 0.8333, 0.5, 0.4314], ["Si", 0.0, 0.8333, 0.4314], ["Si", 0.0, 0.3333, 0.4314], ["C", 1.0, 0.5, 0.4179], ["C", 0.1667, 0.8333, 0.4179], ["C", 0.0, 0.0, 0.4179], ["C", 0.1667, 0.3333, 0.4179], ["C", 0.3333, 0.6667, 0.4179], ["C", 0.3333, 0.1667, 0.4179], ["C", 0.5, 0.5, 0.4179], ["C", 0.6667, 0.8333, 0.4179], ["C", 0.5, 1.0, 0.4179], ["C", 0.6667, 0.3333, 0.4179], ["C", 0.8333, 0.6667, 0.4179], ["C", 0.8333, 0.1667, 0.4179], ["Si", 1.0, 0.5, 0.3767], ["Si", 0.1667, 0.8333, 0.3767], ["Si", 0.0, 0.0, 0.3767], ["Si", 0.1667, 0.3333, 0.3767], ["Si", 0.3333, 0.6667, 0.3767], ["Si", 0.3333, 0.1667, 0.3767], ["Si", 0.5, 0.5, 0.3767], ["Si", 0.6667, 0.8333, 0.3767], ["Si", 0.5, 1.0, 0.3767], ["Si", 0.6667, 0.3333, 0.3767], ["Si", 0.8333, 0.6667, 0.3767], ["Si", 0.8333, 0.1667, 0.3767], ["C", 0.1667, 0.6667, 0.363], ["C", 0.3333, 0.0, 0.363], ["C", 0.1667, 0.1667, 0.363], ["C", 0.3333, 0.5, 0.363], ["C", 0.5, 0.8333, 0.363], ["C", 0.5, 0.3333, 0.363], ["C", 0.6667, 0.6667, 0.363], ["C", 0.8333, 0.0, 0.363], ["C", 0.6667, 0.1667, 0.363], ["C", 0.8333, 0.5, 0.363], ["C", 0.0, 0.8333, 0.363], ["C", 0.0, 0.3333, 0.363], ["H", 0.1667, 0.6667, 0.3397], ["H", 0.3333, 0.0, 0.3397], ["H", 0.1667, 0.1667, 0.3397], ["H", 0.3333, 0.5, 0.3397], ["H", 0.5, 0.8333, 0.3397], ["H", 0.5, 0.3333, 0.3397], ["H", 0.6667, 0.6667, 0.3397], ["H", 0.8333, 0.0, 0.3397], ["H", 0.6667, 0.1667, 0.3397], ["H", 0.8333, 0.5, 0.3397], ["H", 0.0, 0.8333, 0.3397], ["H", 0.0, 0.3333, 0.3397], ["Si", 0.0009, 0.5037, 0.9996], ["Si", 0.1653, 0.8358, 0.9992], ["Si", 0.0014, 0.0026, 0.9996], ["Si", 0.1669, 0.3364, 0.0], ["Si", 0.3341, 0.6701, 0.0012], ["Si", 0.3351, 0.1688, 0.0003], ["Si", 0.498, 0.5025, 0.0008], ["Si", 0.668, 0.8363, 0.0013], ["Si", 0.5047, 0.0049, 0.9991], ["Si", 0.6678, 0.3327, 0.9997], ["Si", 0.8325, 0.6675, 0.0003], ["Si", 0.8354, 0.1698, 0.9989], ["C", 0.1661, 0.6699, 0.0138], ["C", 0.3349, 0.0013, 0.0129], ["C", 0.1678, 0.1696, 0.0134], ["C", 0.332, 0.5017, 0.0144], ["C", 0.5015, 0.8369, 0.0137], ["C", 0.5016, 0.3356, 0.013], ["C", 0.6667, 0.6682, 0.0137], ["C", 0.8358, 0.0035, 0.0131], ["C", 0.6695, 0.1684, 0.0139], ["C", 0.8333, 0.5011, 0.0131], ["C", 0.9991, 0.8351, 0.0134], ["C", 0.0005, 0.3361, 0.0131], ["Si", 0.1662, 0.6673, 0.0547], ["Si", 0.3336, 0.9997, 0.0543], ["Si", 0.1667, 0.1671, 0.0545], ["Si", 0.3326, 0.4999, 0.055], ["Si", 0.5001, 0.8342, 0.0547], ["Si", 0.5002, 0.3334, 0.0545], ["Si", 0.6666, 0.6667, 0.0548], ["Si", 0.8341, 0.0009, 0.0545], ["Si", 0.6673, 0.1668, 0.0545], ["Si", 0.8333, 0.4998, 0.0544], ["Si", 0.9999, 0.8336, 0.0545], ["Si", 0.9998, 0.3338, 0.0544], ["C", 0.1667, 0.5, 0.0683], ["C", 0.3333, 0.8333, 0.0683], ["C", 0.1667, 1.0, 0.0683], ["C", 0.3333, 0.3333, 0.0683], ["C", 0.5, 0.6667, 0.0683], ["C", 0.5, 0.1667, 0.0683], ["C", 0.6667, 0.5, 0.0683], ["C", 0.8333, 0.8333, 0.0683], ["C", 0.6667, 1.0, 0.0683], ["C", 0.8333, 0.3333, 0.0683], ["C", 0.0, 0.6667, 0.0683], ["C", 0.0, 0.1667, 0.0683], ["Si", 0.1667, 0.5, 0.1094], ["Si", 0.3333, 0.8333, 0.1094], ["Si", 0.1667, 1.0, 0.1094], ["Si", 0.3333, 0.3333, 0.1094], ["Si", 0.5, 0.6667, 0.1094], ["Si", 0.5, 0.1667, 0.1094], ["Si", 0.6667, 0.5, 0.1094], ["Si", 0.8333, 0.8333, 0.1094], ["Si", 0.6667, 1.0, 0.1094], ["Si", 0.8333, 0.3333, 0.1094], ["Si", 0.0, 0.6667, 0.1094], ["Si", 0.0, 0.1667, 0.1094], ["C", 0.1667, 0.6667, 0.1232], ["C", 0.3333, 0.0, 0.1232], ["C", 0.1667, 0.1667, 0.1232], ["C", 0.3333, 0.5, 0.1232], ["C", 0.5, 0.8333, 0.1232], ["C", 0.5, 0.3333, 0.1232], ["C", 0.6667, 0.6667, 0.1232], ["C", 0.8333, 0.0, 0.1232], ["C", 0.6667, 0.1667, 0.1232], ["C", 0.8333, 0.5, 0.1232], ["C", 0.0, 0.8333, 0.1232], ["C", 0.0, 0.3333, 0.1232], ["Si", 0.1667, 0.6667, 0.1642], ["Si", 0.3333, 0.0, 0.1642], ["Si", 0.1667, 0.1667, 0.1642], ["Si", 0.3333, 0.5, 0.1642], ["Si", 0.5, 0.8333, 0.1642], ["Si", 0.5, 0.3333, 0.1642], ["Si", 0.6667, 0.6667, 0.1642], ["Si", 0.8333, 0.0, 0.1642], ["Si", 0.6667, 0.1667, 0.1642], ["Si", 0.8333, 0.5, 0.1642], ["Si", 0.0, 0.8333, 0.1642], ["Si", 0.0, 0.3333, 0.1642], ["C", 1.0, 0.5, 0.1777], ["C", 0.1667, 0.8333, 0.1777], ["C", 0.0, 0.0, 0.1777], ["C", 0.1667, 0.3333, 0.1777], ["C", 0.3333, 0.6667, 0.1777], ["C", 0.3333, 0.1667, 0.1777], ["C", 0.5, 0.5, 0.1777], ["C", 0.6667, 0.8333, 0.1777], ["C", 0.5, 1.0, 0.1777], ["C", 0.6667, 0.3333, 0.1777], ["C", 0.8333, 0.6667, 0.1777], ["C", 0.8333, 0.1667, 0.1777], ["Si", 1.0, 0.5, 0.2189], ["Si", 0.1667, 0.8333, 0.2189], ["Si", 0.0, 0.0, 0.2189], ["Si", 0.1667, 0.3333, 0.2189], ["Si", 0.3333, 0.6667, 0.2189], ["Si", 0.3333, 0.1667, 0.2189], ["Si", 0.5, 0.5, 0.2189], ["Si", 0.6667, 0.8333, 0.2189], ["Si", 0.5, 1.0, 0.2189], ["Si", 0.6667, 0.3333, 0.2189], ["Si", 0.8333, 0.6667, 0.2189], ["Si", 0.8333, 0.1667, 0.2189], ["C", 0.1667, 0.6667, 0.2326], ["C", 0.3333, 0.0, 0.2326], ["C", 0.1667, 0.1667, 0.2326], ["C", 0.3333, 0.5, 0.2326], ["C", 0.5, 0.8333, 0.2326], ["C", 0.5, 0.3333, 0.2326], ["C", 0.6667, 0.6667, 0.2326], ["C", 0.8333, 0.0, 0.2326], ["C", 0.6667, 0.1667, 0.2326], ["C", 0.8333, 0.5, 0.2326], ["C", 0.0, 0.8333, 0.2326], ["C", 0.0, 0.3333, 0.2326], ["H", 0.1667, 0.6667, 0.2559], ["H", 0.3333, 0.0, 0.2559], ["H", 0.1667, 0.1667, 0.2559], ["H", 0.3333, 0.5, 0.2559], ["H", 0.5, 0.8333, 0.2559], ["H", 0.5, 0.3333, 0.2559], ["H", 0.6667, 0.6667, 0.2559], ["H", 0.8333, 0.0, 0.2559], ["H", 0.6667, 0.1667, 0.2559], ["H", 0.8333, 0.5, 0.2559], ["H", 0.0, 0.8333, 0.2559], ["H", 0.0, 0.3333, 0.2559], ["N", 0.8131, 0.8153, 0.9119], ["Nb", 0.0359, 0.3117, 0.6574], ["N", 0.2599, 0.0758, 0.81], ["N", 0.1574, 0.8378, 0.9608], ["O", 0.5241, 0.5147, 0.6309], ["N", 0.9844, 0.54, 0.8452], ["O", 0.4287, 0.5909, 0.8178], ["Nb", 0.6359, 0.6475, 0.6614], ["N", 0.6312, 0.8131, 0.6326], ["N", 0.1695, 0.5031, 0.9189], ["N", 0.6503, 0.315, 0.6364], ["O", 0.3925, 0.6989, 0.8634], ["O", 0.6244, 0.9767, 0.6832], ["O", 0.38, 0.2224, 0.8629], ["Nb", 0.1354, 0.6358, 0.6624], ["O", 0.0034, 0.0114, 0.719], ["O", 0.1843, 0.0077, 0.9039], ["Si", 0.0806, 0.2412, 0.8672], ["Nb", 0.9722, 0.3871, 0.8232], ["O", 0.8711, 0.1861, 0.6328], ["O", 0.167, 0.3428, 0.9638], ["N", 0.6163, 0.9822, 0.907], ["Nb", 0.4927, 0.3605, 0.8911], ["O", 0.9823, 0.985, 0.6303], ["O", 0.3639, 0.362, 0.78], ["Nb", 0.1685, 0.473, 0.7545], ["O", 0.5235, 0.0218, 0.9637], ["O", 0.9902, 0.6625, 0.9008], ["O", 0.1253, 0.2834, 0.738], ["O", 0.4808, 0.5045, 0.9658], ["O", 0.1573, 0.8071, 0.6288], ["O", 0.4947, 0.6716, 0.9171], ["O", 0.6306, 0.4936, 0.6837], ["O", 0.6828, 0.7281, 0.7655], ["O", 0.2044, 0.8269, 0.7307], ["Nb", 0.5046, 0.5598, 0.7844], ["O", 0.0994, 0.918, 0.6706], ["O", 0.5448, 0.0523, 0.7373], ["O", 0.669, 0.5015, 0.9127], ["N", 0.0283, 0.2172, 0.9025], ["Nb", 0.1867, 0.6689, 0.9406], ["O", 0.148, 0.4892, 0.6819], ["O", 0.5186, 0.2022, 0.9125], ["O", 0.9487, 0.2329, 0.8469], ["Nb", 0.8688, 0.8767, 0.7495], ["Nb", 0.6037, 0.3066, 0.6745], ["O", 0.5008, 0.5159, 0.8661], ["Si", 0.0424, 0.6895, 0.726], ["Nb", 0.7514, 0.4803, 0.8316], ["O", 0.0106, 0.6464, 0.6914], ["Nb", 0.6609, 0.8439, 0.9256], ["O", 0.7956, 0.3501, 0.8078], ["O", 0.4031, 0.9911, 0.8599], ["N", 0.017, 0.4868, 0.6343], ["O", 0.0156, 0.0086, 0.9636], ["Nb", 0.3618, 0.0153, 0.7243], ["N", 0.3259, 0.6701, 0.964], ["O", 0.3231, 0.67, 0.6316], ["Nb", 0.3429, 0.4928, 0.9368], ["O", 0.501, 0.6776, 0.6807], ["O", 0.9286, 0.7351, 0.7391], ["O", 0.0101, 0.5149, 0.9637], ["O", 0.6684, 0.3177, 0.9644], ["O", 0.6352, 0.5121, 0.8035], ["O", 0.8356, 0.658, 0.8543], ["O", 0.2171, 0.4055, 0.8562], ["N", 0.3093, 0.116, 0.7482], ["O", 0.3149, 0.1314, 0.6293], ["O", 0.2969, 0.8141, 0.9106], ["O", 0.053, 0.5564, 0.7414], ["Nb", 0.1743, 0.0104, 0.9425], ["O", 0.842, 0.1762, 0.963], ["O", 0.8236, 0.303, 0.9168], ["O", 0.328, 0.1597, 0.9644], ["O", 0.849, 0.7013, 0.6328], ["O", 0.9956, 0.9949, 0.777], ["Si", 0.0538, 0.1751, 0.7099], ["N", 0.314, 0.8277, 0.6756], ["Nb", 0.2178, 0.1522, 0.7792], ["Si", 0.9469, 0.8573, 0.6534], ["O", 0.1701, 0.3326, 0.6293], ["O", 0.4711, 0.9786, 0.6311], ["O", 0.7691, 0.9896, 0.7382], ["O", 0.1186, 0.8324, 0.8542], ["O", 0.6723, 0.8439, 0.9658], ["Nb", 0.4882, 0.8232, 0.657], ["N", 0.1081, 0.4271, 0.7916], ["O", 0.6517, 0.3601, 0.8593], ["O", 0.142, 0.2314, 0.6796], ["O", 0.83, 0.6648, 0.9647], ["N", 0.3441, 0.3487, 0.9142], ["Nb", 0.4382, 0.8759, 0.8831], ["O", 0.9182, 0.1982, 0.698], ["N", 0.4131, 0.1283, 0.6866], ["O", 0.8156, 0.8094, 0.6765], ["Nb", 0.2354, 0.04, 0.8517], ["Si", 0.9919, 0.6795, 0.865], ["Nb", 0.7116, 0.0919, 0.714], ["O", 0.3678, 0.5936, 0.7575], ["Nb", 0.9991, 0.3137, 0.9314], ["O", 0.1012, 0.1096, 0.8552], ["Si", 0.3809, 0.5478, 0.8525], ["Nb", 0.6432, 0.1764, 0.9349], ["O", 0.7275, 0.2753, 0.6984], ["Nb", 0.8341, 0.6615, 0.9237], ["Nb", 0.2944, 0.9854, 0.6569]]}, "definitions": "The barrier for holes is the channel's valence edge less the insulator's, and that for electrons is the insulator's conduction edge less the channel's. By our own rule, the glass's valence edge passes over one filled level for every 20 anions, which in oxides usually puts it 0.2 to 0.7 eV under the highest, and with nitrogen can put it further. Its conduction edge passes over up to as many empty levels that are spread over fewer than ten atoms.", "run_times": ["r²SCAN and HSE06 on the channel's crystal (8 atoms): 8 s on 16 vCPUs (Intel Xeon).", "melt, quench and vibrations of the glass with PET-MAD, 6 runs (108 atoms): 2,073 to 2,268 s each on 4 vCPUs (AMD EPYC).", "r²SCAN relaxation of the glass in the DFT code, 6 runs (108 atoms): 486 to 886 s each on 16 vCPUs (AMD EPYC, Intel Xeon).", "levels of the glass in the DFT code, once with HSE06 and twice with dielectric-dependent PBE0, 6 runs (108 atoms): 306 to 888 s each on 16 vCPUs (AMD EPYC, Intel Xeon).", "melt and quench of the insulator on the channel with PET-MAD, 10 runs (274 atoms): 1,132 to 3,051 s each on 16 vCPUs (AMD EPYC).", "r²SCAN relaxation of the stack in the DFT code, 10 runs (370 atoms): 213 to 653 s each on 16 vCPUs (AMD EPYC, Intel Xeon)."]}